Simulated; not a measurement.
{"property": "migration barrier of a dopant or an impurity", "host": "Ni", "host_structure": "fcc", "guest": "Ag", "defect": "Ag on a site of Ni, paired with a vacancy of Ni", "definition": "The highest point of the lowest path that was found on which the guest can travel without end in at least one direction, counted from the defect's lowest form (a form is a relaxed local minimum). As for diffusion in equilibrium, the path needn't pass through that form, though a guest that starts there has to get out of it first. Only paths on which the vacancy stays within 3.5 Å of the guest's site count, so the path has any way that the vacancy needs round the guest as well as their exchange. It leaves out the energy to form the vacancy.", "method": "Plane-wave PAW DFT in our DFT code, on the host's r²SCAN lattice, with the supercell fixed and all atoms free. Forms were relaxed from many starts and joined by climbing-image elastic bands, in r²SCAN at 420 eV, in 108 sites with 2×2×2 k-points. In all it took 13 relaxations and 8 bands in r²SCAN. r²SCAN's barrier is from single points on the deciding structures, at 520 eV with 5×5×5 k-points. The moments were free, from one start in which none was reversed. There is no zero-point, thermal, spin–orbit or added dispersion term.", "known_errors": "r²SCAN missed 10 measured activation energies of solutes in Cu and Al by 0.23 eV on average (at worst 0.56 too low). No other host was checked. The search can miss a lower form or path. A second one, with other random starts and twice the effort, moved 3 of 97 barriers by over 0.1 eV. VASP, on the same structures, came within 0.02 eV of 18 r²SCAN barriers of closed-shell defects in hosts with a gap, on average, and 0.11 at worst.", "migration_barrier_eV": {"r2SCAN": 1.28}, "r2SCAN_barrier_is_for_travel": "in all three dimensions", "highest_hop_in_which_the_guest_moves": {"top_over_the_lowest_form_eV": {"r2SCAN": 0.82}, "top_over_its_own_lower_end_in_r2SCAN_as_relaxed_eV": 0.8}, "diffusion_by_thermal_vacancies": {"about": "The activation energy is the formation energy, less the binding (positive if they attract), plus the migration barrier, all in r²SCAN.", "r2SCAN_vacancy_formation_eV": 1.52, "r2SCAN_binding_of_the_lowest_pair_eV": 0.26, "r2SCAN_activation_energy_eV": 2.54}, "directions": {"about": "These are r²SCAN's as relaxed, and those by extent count from form A. Directions and planes are in the conventional cell, and stand for their equivalents, which together may span more dimensions than one path does. All but the lowest had a lighter search, and so are upper bounds.", "r2SCAN_barriers_by_extent_of_travel_eV": {"in all three dimensions": 1.22}}, "path": {"about": "Structures and energies here are r²SCAN's as relaxed, before the final single points, and energies count from form A. A letter stands for all of a form's copies by symmetry, and a hop may be taken either way. Up to five of the lowest forms are listed, with those on the path. Other atoms than those named may lie well off their sites.", "forms": {"A": {"r2SCAN_energy_eV": 0.0, "is": "Ag on a site of Ni, with a site of Ni empty 2.5 Å from its own. Nearest to the guest are 11 Ni at 2.49 to 2.64 Å."}, "B": {"r2SCAN_energy_eV": 0.31, "is": "Ag on a site of Ni, with a site of Ni empty 3.5 Å from its own. Nearest to the guest are 12 Ni at 2.53 to 2.54 Å."}}, "hops": [{"hop": 1, "between": ["A", "B"], "largest_moves": "Ni by 2.4 Å", "r2SCAN_energies_along_it_eV": [0.0, 0.38, 1.03, 1.22, 1.04, 0.54, 0.31], "is_the_highest": true, "its_moments_or_occupations_change_on_the_way": true}, {"hop": 2, "between": ["A", "A"], "largest_moves": "Ag by 2.1 Å", "r2SCAN_energies_along_it_eV": [0.0, 0.4, 0.8, 0.61, 0.17, 0.0]}], "a_sequence_of_hops_that_repeats": [1, 1, 2], "at_the_highest_saddle": "Nearest to the guest are 12 Ni at 2.49 to 2.63 Å."}, "r2SCAN_as_relaxed_by_sites_in_the_supercell_eV": {"108": 1.22}, "structures": {"about": "The cells are the host's r²SCAN ones. The atoms are those within 4.5 Å of the guest, in Å from it, as r²SCAN relaxed them. The saddle needn't lie beside the lowest form.", "space_group": "Fm-3m (225)", "conventional_cell_ang": [[3.478, 0.0, 0.0], [0.0, 3.478, 0.0], [0.0, 0.0, 3.478]], "supercell_ang": [[0.0, -10.433, 0.0], [-10.433, 0.0, 0.0], [0.0, 0.0, -10.433]], "lowest_form": ["Ag 0.00 0.00 0.00", "Ni 0.11 1.69 1.82", "Ni -1.69 -0.11 -1.82", "Ni -1.69 -0.11 1.82", "Ni 0.11 1.69 -1.82", "Ni 1.89 1.68 0.00", "Ni -1.68 -1.89 0.00", "Ni 1.88 -0.10 -1.77", "Ni 0.10 -1.88 -1.77", "Ni 1.88 -0.10 1.77", "Ni 0.10 -1.88 1.77", "Ni 1.87 -1.87 0.00", "Ni 0.09 3.33 0.00", "Ni -3.33 -0.09 0.00", "Ni 0.11 -0.11 3.48", "Ni 0.11 -0.11 -3.48", "Ni 3.59 -0.11 0.00", "Ni 0.11 -3.59 0.00", "Ni -1.63 3.35 -1.72", "Ni -1.63 3.35 1.72", "Ni -3.35 1.63 1.72", "Ni -3.35 1.63 -1.72", "Ni -1.64 1.64 3.48", "Ni -1.64 1.64 -3.48", "Ni -3.38 -1.86 1.75", "Ni 1.86 3.38 1.75", "Ni 1.86 3.38 -1.75", "Ni -3.38 -1.86 -1.75", "Ni 1.86 1.63 3.49", "Ni -1.63 -1.86 3.49", "Ni 1.86 1.63 -3.49", "Ni -1.63 -1.86 -3.49", "Ni -1.63 -3.60 1.74", "Ni 3.60 1.63 1.74", "Ni -1.63 -3.60 -1.74", "Ni 3.60 1.63 -1.74", "Ni 1.85 -1.85 3.48", "Ni 1.85 -1.85 -3.48", "Ni 1.85 -3.59 1.74", "Ni 3.59 -1.85 1.74", "Ni 1.85 -3.59 -1.74", "Ni 3.59 -1.85 -1.74"], "highest_saddle": ["Ag 0.00 0.00 0.00", "Ni -1.70 -0.09 1.82", "Ni -1.71 -0.09 -1.82", "Ni 1.79 1.75 0.00", "Ni -1.70 -1.88 0.00", "Ni 0.11 1.68 1.91", "Ni 0.11 1.68 -1.91", "Ni 1.85 -0.08 -1.78", "Ni 1.85 -0.08 1.78", "Ni 0.08 -1.87 -1.77", "Ni 0.08 -1.87 1.77", "Ni 1.85 -1.86 0.00", "Ni -0.92 2.47 0.00", "Ni -3.35 -0.07 0.00", "Ni 0.09 -0.12 -3.50", "Ni 0.09 -0.12 3.50", "Ni 3.54 -0.08 0.00", "Ni 0.08 -3.60 0.00", "Ni -3.36 1.65 -1.73", "Ni -3.36 1.65 1.73", "Ni 1.81 3.39 1.74", "Ni 1.81 3.39 -1.74", "Ni -1.67 1.64 -3.52", "Ni -1.67 1.64 3.52", "Ni -3.40 -1.84 1.74", "Ni -3.40 -1.84 -1.74", "Ni -1.68 3.42 -1.89", "Ni -1.68 3.42 1.89", "Ni -1.66 -1.85 -3.48", "Ni -1.66 -1.85 3.48", "Ni 3.56 1.65 -1.73", "Ni 3.56 1.65 1.73", "Ni 1.86 1.65 -3.51", "Ni 1.86 1.65 3.51", "Ni -1.65 -3.60 -1.73", "Ni -1.65 -3.60 1.73", "Ni 1.83 -1.84 -3.48", "Ni 1.83 -1.84 3.48", "Ni 3.57 -1.83 -1.74", "Ni 3.57 -1.83 1.74", "Ni 1.83 -3.59 -1.73", "Ni 1.83 -3.59 1.73"]}, "warnings_in_any_run_including_those_set_aside": {"cutoff_below_recommended": "The cutoff of 420 eV is below the recommended 500 eV.", "neb_electronic_states": "The barrier may be based on energies from two different electronic states."}, "run_times": ["a stretch of the search, which is many r²SCAN relaxations and elastic bands, in our DFT code, 2 runs (107 atoms): 789 to 6,244 s each on 32 vCPUs (AMD EPYC).", "r²SCAN single point, at the higher cutoff and on the finer mesh, in our DFT code, 3 runs (107 atoms): 168 to 193 s each on 16 vCPUs (AMD EPYC).", "r²SCAN single point, at the higher cutoff and on the finer mesh, in our DFT code, 6 runs (107 atoms): 843 to 1,104 s each on 32 vCPUs (AMD EPYC, Intel Xeon).", "r²SCAN relaxation and single point of a cell without the pair, in our DFT code, 3 runs (107 to 108 atoms): 285 to 460 s each on 16 vCPUs (AMD EPYC).", "r²SCAN relaxation and single point of a cell without the pair, in our DFT code, 6 runs (107 to 108 atoms): 862 to 1,675 s each on 32 vCPUs (AMD EPYC, Intel Xeon)."]}